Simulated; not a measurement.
{"formula": "TmCuSn", "space_group": "P6_3/mmc", "property": "Seebeck coefficient against doping and temperature", "of": {"carriers": "electrons"}, "method": {"name": "Boltzmann equation at a constant relaxation time, on r²SCAN's bands with spin–orbit coupling", "program": "VASP 6.6.1 and BoltzTraP2 26.3.1", "known_error": "In our tests on six undoped semimetals at 300 K, it had the wrong sign in four, and missed the measured coefficients by 9 to 177 μV/K. In later tests with our DFT code on ScAs and WSi₂, whose bands overlap by over 1 eV, it had the right signs, and missed their small coefficients by up to 7 μV/K. Our only test on a doped crystal whose bands overlap by over 0.1 eV in r²SCAN was Cu₃SbSe₄, which is really a semiconductor, and there it missed measured coefficients by up to 340 μV/K."}, "notes": ["The bands are VASP's, with its own PAW files, since our DFT code can't give spin–orbit coupling with the PAW files that we made to hold 4f in the core. So their gap without the coupling can differ from the ground state's.", "Each mass is that of one parabolic band with as many electrons and the same conductivity or Seebeck coefficient. Those are of the electrons alone, and count the undoped crystal's own among them.", "The values without an axis are for grains of all orientations side by side.", "While one sign of carrier conducts, the coefficient depends on how the relaxation time changes with energy, and not on its length. The second set of values has scattering in proportion to the density of states, which in doped crystals missed measurements by more, nearly always falling short, and sometimes had the wrong sign. Among undoped semimetals it had the measured sign in CoSi, NbP, NbAs, TaAs and ScAs, but on r²SCAN's bands not in Fe₂VAl.", "Doping only moves the Fermi level in the static crystal's bands, which is crude at 10²¹ per cm³. Phonon drag and polarons are left out, and whether the crystal can be so doped or so heated isn't calculated.", "The remaining notes are on the crystal's structure and ground state.", "A real form can lie above another if it is made at high pressure or temperature. DFT can also misrank two forms, as r²SCAN puts rutile above anatase, and hcp Co above bcc.", "Tm is calculated as trivalent, with its 4f electrons held in the core, so their moment and levels are left out. Its PAW file is pslibrary's, regenerated with an added f projector that was set by agreement with VASP.", "The ground state's values with spin–orbit coupling are our DFT code's without it, plus the changes that VASP finds in r²SCAN, since our DFT code can't add it with our PAW files that hold 4f electrons in the core."], "caution": "Some of these results are doubtful; see the notes after them.", "structure": {"cell": {"a": 4.448, "c": 7.311}, "sites": [["Tm", "2a", 0, 0, 0], ["Cu", "2c", "1/3", "2/3", 0.25], ["Sn", "2d", "1/3", "2/3", 0.75]], "relaxed_in": "r²SCAN", "starting_structure": "a calculated one from the Materials Project"}, "values": {"net_doping_per_cm3": [1e+18, 1e+19, 1e+20, 1e+21], "seebeck_coefficient_microvolt_per_K": {"300 K": [-2, -2, -2, -1], "600 K": [-4, -4, -4, -4], "900 K": [-5, -5, -6, -8]}, "seebeck_coefficient_with_scattering_by_density_of_states_microvolt_per_K": {"300 K": [5, 5, 5, 10], "600 K": [8, 8, 9, 13], "900 K": [9, 9, 9, 13]}, "seebeck_coefficient_by_axis_microvolt_per_K": {"a": {"300 K": [-4, -4, -4, -3], "600 K": [-8, -8, -8, -7], "900 K": [-11, -11, -11, -10]}, "c": {"300 K": [7, 7, 7, 6], "600 K": [16, 16, 15, 8], "900 K": [23, 22, 21, 5]}}, "conductivity_over_relaxation_time_1e18_per_ohm_m_s": {"300 K": [240, 240, 240, 240], "600 K": [240, 240, 240, 240], "900 K": [240, 240, 240, 240]}, "conductivity_over_relaxation_time_by_axis_1e18_per_ohm_m_s": {"a": {"300 K": [300, 300, 300, 310], "600 K": [300, 300, 300, 310], "900 K": [300, 300, 300, 310]}, "c": {"300 K": [120, 120, 120, 110], "600 K": [120, 120, 120, 110], "900 K": [130, 130, 130, 120]}}, "undoped_seebeck_coefficient_microvolt_per_K": {"300 K": -2, "600 K": -4, "900 K": -5}, "undoped_seebeck_coefficient_with_scattering_by_density_of_states_microvolt_per_K": {"300 K": 5, "600 K": 8, "900 K": 9}, "undoped_seebeck_coefficient_by_axis_microvolt_per_K": {"a": {"300 K": -4, "600 K": -8, "900 K": -11}, "c": {"300 K": 7, "600 K": 16, "900 K": 23}}, "undoped_conductivity_over_relaxation_time_1e18_per_ohm_m_s": {"300 K": 240, "600 K": 240, "900 K": 240}, "undoped_conductivity_over_relaxation_time_by_axis_1e18_per_ohm_m_s": {"a": {"300 K": 300, "600 K": 300, "900 K": 300}, "c": {"300 K": 120, "600 K": 120, "900 K": 130}}, "undoped_carriers_of_each_sign_per_cm3": {"300 K": 1.7e+21, "600 K": 1.8e+21, "900 K": 1.8e+21}, "fermi_level_above_the_conduction_band_bottom_eV": {"300 K": [0.44, 0.44, 0.45, 0.52], "600 K": [0.44, 0.44, 0.45, 0.51], "900 K": [0.44, 0.44, 0.44, 0.5]}, "conductivity_mass_in_electron_masses": {"300 K": [0.35, 0.35, 0.36, 0.4], "600 K": [0.37, 0.37, 0.37, 0.41], "900 K": [0.39, 0.39, 0.39, 0.44]}, "seebeck_mass_in_electron_masses": {"300 K": [0.88, 0.88, 0.88, 0.86], "600 K": [0.9, 0.9, 0.9, 0.9], "900 K": [0.94, 0.94, 0.94, 0.95]}, "highest_power_factor_over_relaxation_time_1e10_W_per_m_K2_s": {"300 K": 0.089, "600 K": 0.45, "900 K": 1.5}, "doping_at_that_power_factor_per_cm3": {"300 K": 2e+20, "600 K": 1e+21, "900 K": 1e+21}, "seebeck_coefficient_at_that_power_factor_microvolt_per_K": {"300 K": -2, "600 K": -4, "900 K": -8}, "overlap_of_these_bands_eV": 1.38}, "ground_state": {"method": "r²SCAN", "program": "our DFT code", "energy_above_hull_meV_per_atom": 87, "magnetic_order_without_4f_moments": "none"}, "notes_on_the_results": {"notes": ["The undoped crystal's own electrons and holes change the coefficient by 10 μV/K or more up to 10²¹ per cm³ at 300 K, up to 10²¹ at 600 K and up to 10²¹ at 900 K, and the second set's often at heavier doping and lower temperature too. Those values hang on the overlap, and on giving electrons and holes the same relaxation time. r²SCAN can close a real gap. In our DFT code and without spin–orbit coupling, HSE06 gives these bands no gap.", "The bands have an overlap of 1.38 eV, against an overlap of 1.37 eV without spin–orbit coupling. A narrow gap or an overlap can change much with the method, and these results with it. The 4f electrons of Tm are held in the core. That leaves out their moments, which would scatter the carriers, and their levels, which may lie in the gap and trap them.", "Within 0.3 eV of their bottom, the conduction bands have minima at M (3 valleys). Valleys with a barrier of under 15 meV between them count as one.", "BoltzTraP2 interpolated the bands from 718 k-points that symmetry leaves distinct, and misses further points in and around the overlap by about 5 meV.", "If the real crystal has a gap, even HSE06 may leave it too narrow or closed, since the structure was relaxed without one, which can move the bonds that set it.", "The undoped values hang on the overlap, and the coefficient above all on the assumption that electrons and holes have the same relaxation time. At 300, 600 and 900 K the two sets disagree even in its sign, so the bands alone don't settle it.", "The highest power factor is sought among the dopings of 10¹⁷ to 10²¹ per cm³ that give the coefficient the carriers' own sign, and leave the Fermi level within 0.5 eV of the overlap. At 600 and 900 K it is still rising at one of those limits. At 300, 600 and 900 K its coefficient is under 100 μV/K in size, so the carriers' own conduction of heat would leave a poor thermoelectric.", "The remaining notes are on the crystal's structure and ground state.", "The crystal lies 87 meV per atom above another structure of this formula, one built by analogy with a form of TmAuSn, in space group F-43m."]}, "run_times": {"this_property": ["VASP, r²SCAN single point, 2 runs (6 atoms): 48 s (48 k-points, light settings) and 2.5 min (486 k-points) on 4 vCPUs (Intel Xeon).", "VASP, r²SCAN single point with band energies (6 atoms, 486 k-points, bands at 95 k-points): 1.9 min on 16 vCPUs (AMD EPYC).", "VASP, r²SCAN+SOC single point with band energies, 4 runs (6 atoms, 486 k-points): from 13 min (bands at 36 k-points) to 25 min (bands at 248 k-points) on 16 vCPUs, summing to 79 min.", "BoltzTraP2, band interpolation and Boltzmann transport (6 atoms, 22 bands, 718 irreducible k-points): 38 s on 4 vCPUs (AMD EPYC).", "BoltzTraP2, band interpolation and search for valleys (6 atoms, 22 bands, 718 irreducible k-points): 28 s on 4 vCPUs (AMD EPYC).", "Together these used 22 vCPU-hours."]}}